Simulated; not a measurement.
{"formula": "CaAgScCl6", "space_group": "P-31c", "property": "spin–orbit splittings at the band edges", "method": {"name": "r²SCAN with spin–orbit coupling", "program": "dft", "known_error": "In our tests on 11 semiconductors with no atom heavier than tellurium, r²SCAN's split-off energies were typically 5% under the measured ones (in Carrier and Wei, arXiv:cond-mat/0403409), while its gaps are usually too narrow, and its spin splittings have had only one test against measurement (Sakano et al., arXiv:1205.3005)."}, "notes": ["The bands, and so the gap, were made self-consistent with spin–orbit coupling, with no atom moved.", "The crystal has an inversion, which with time reversal keeps every level twofold, so no band's spins are split.", "Coordinates of k are in the reciprocal axes of the conventional cell.", "The remaining notes are on the crystal's structure and ground state.", "r²SCAN+rVV10 puts Cu's and Ag's filled d levels too high, so such a compound's gap is typically 1 to 2 eV too narrow, and can close."], "values": {"r²SCAN_gap_without_the_coupling_eV": 3.19, "r²SCAN_gap_with_the_coupling_eV": 3.16, "valence_top_at": "M", "conduction_bottom_at": "near k = (0.33, 0.33, 0.46)", "valence_spin_splitting_meV": 0, "valence_spin_splitting_coefficient_α_eV_Å": 0, "conduction_spin_splitting_meV": 0, "conduction_spin_splitting_coefficient_α_eV_Å": 0}, "structure": {"cell": {"a": 6.658, "c": 11.63}, "sites": [["Ag", "2b", 0, 0, 0], ["Ca", "2c", "1/3", "2/3", 0.25], ["Sc", "2d", "2/3", "1/3", 0.25], ["Cl", "12i", 0.0258, 0.3606, 0.6271]], "relaxed_in": "r²SCAN+rVV10", "starting_structure": "a calculated one from the Alexandria database"}, "ground_state": {"method": "r²SCAN+rVV10", "program": "dft", "energy_above_hull_meV_per_atom": 15, "magnetic_order": "none"}, "notes_on_the_results": {"notes": ["Without the coupling, neither edge is a threefold level that lies clear of the other bands, so no split-off energy is given."]}, "run_times": {"this_property": ["r²SCAN single point, 2 runs (18 atoms): 11 s (32 k-points) and 24 s (144 k-points) on 4 vCPUs (Intel Xeon).", "r²SCAN single point with band energies, 4 runs (18 atoms, 32 k-points): from 5 s (bands at 31 k-points) to 17 s (bands at 50 k-points) on 16 vCPUs, summing to 36 s.", "r²SCAN+SOC single point with band energies (18 atoms, 32 k-points, with a search for the band edges over many further k-points): 22 s on 16 vCPUs (Intel Xeon).", "Together these used 18 vCPU-minutes."]}}